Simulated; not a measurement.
{"material": "amorphous Sb₅₃As₁₀Te₃₀S₇", "family": "selector and phase-change alloys", "design": {"base": "Sb", "second": "As", "second_percent": 10, "third": "Te", "third_percent": 30, "fourth": "S", "fourth_percent": 7}, "nominal_atomic_percent": {"As": 10.0, "S": 7.0, "Sb": 53.0, "Te": 30.0}, "method": "One cell of this glass, which learned potentials quenched from the melt and DFT then relaxed. One cell's values scatter about the glass's. The melts were cooled under a load, which was chosen to bring six trial glasses near their measured densities. So fast a quench leaves more disorder than a real glass has, and the composition may really crystallise or unmix. VASP then calculated the cells in r²SCAN+rVV10 at one k-point, without spin. A cell counts as relaxed if no force is over 0.15 eV/Å. A learned potential proposes how the ions follow a strain or a field, and directions in which it slides are pinned. That can leave one cell's modulus a fifth too high. The moduli are Voigt's averages, an upper bound. Neighbours are counted within 0.4 Å of the sum of their covalent radii but not across four-membered rings, and their means are over the atoms. The mean bond length averages each kind of bond's median. The formation energy is from the elements' crystals and molecules, whose runs had their own cutoff and k-meshes, with no correction. The electrons' responses are plain r²SCAN's. The spectrum is of independent electrons on a finer mesh, with the empty bands raised by HSE06's shift. Tauc's line is fitted where α is 100,000 to 400,000 per cm. The index is at 1550 nm, from that spectrum alone. The index leaves out the defects' absorption, below the Tauc gap or under 0.25 eV in r²SCAN. A nearly gapless cell's index can be a fifth from the others'.", "check_against_measurements": {"summary": "Against measurements on chalcogenide films and glasses, this method's mean error, and its root-mean-square error in a change, were: density 3% low and 4% (32 cases, and 1 with no value); Young's modulus 14% low and 20% (32 cases); index 7% high and 11% (18 cases); dielectric constant κ 4% high and 24% (8 cases, and 2 with no value); Tauc gap 22% low and 29% (27 cases). Over amorphous materials of all sorts, they were 1% high and 2% for 50 bond lengths, and 1% high and 13% for 53 coordination numbers. Between like materials the Tauc gap did no better than predicting no change. There were too few cases to judge dielectric constant κ. No formation energy or thermal conductivity was compared.", "properties": {"density": {"bar": "met", "least_change_taken_as_resolved": "10%"}, "Young's modulus": {"bar": "missed, with an error in a change of 20%, against a bar of 13% and 44% for predicting no change", "least_change_taken_as_resolved": "22%"}, "refractive index": {"bar": "missed, with an error in a change of 11%, against a bar of 3.5% and 22% for predicting no change", "least_change_taken_as_resolved": "13%"}, "mean bond length": {"bar": "missed, with an error in a change of 2.7% among films, against a bar of 2% and 22% for predicting no change", "least_change_taken_as_resolved": "4%"}, "mean coordination number": {"bar": "missed, with an error in a change of 13% (15% among films), against a bar of 10% and 69% for predicting no change", "least_change_taken_as_resolved": "17%"}}, "failed": {"Tauc gap, between like materials": "an error in a change of 29%, against a bar of 9% and 24% for predicting no change"}}, "atoms_in_the_cell": {"As": 10, "S": 7, "Sb": 52, "Te": 29}, "density_g_per_cm3": 5.734, "youngs_modulus_gpa": 23.427, "mean_coordination": 2.755, "mean_bond_length_angstrom": 2.819, "formation_energy_ev_per_atom": 0.04, "bulk_modulus_gpa": 16.683, "shear_modulus_gpa": 9.253, "failures": [], "structure_from_the_learned_potential": {"cubic_cell_side_angstrom": 14.459, "positions_angstrom": {"As": [[13.398, 13.128, 9.648], [4.52, 14.162, 0.87], [14.031, 5.704, 6.986], [4.209, 3.09, 10.665], [0.795, 7.382, 8.316], [13.539, 10.684, 13.018], [0.021, 12.959, 13.103], [3.572, 2.573, 3.382], [13.006, 4.083, 8.529], [11.326, 6.949, 2.82]], "S": [[5.456, 14.209, 4.574], [12.562, 3.828, 4.563], [8.805, 9.906, 1.862], [9.845, 11.108, 13.561], [7.587, 13.078, 1.797], [11.631, 1.021, 7.001], [6.342, 10.55, 4.129]], "Sb": [[6.285, 8.686, 10.898], [3.751, 11.551, 12.529], [0.459, 7.405, 4.156], [4.989, 3.275, 5.518], [8.633, 11.436, 3.892], [0.385, 2.92, 5.574], [3.323, 11.68, 1.161], [11.703, 7.088, 6.738], [9.426, 13.541, 14.43], [4.793, 3.767, 1.312], [1.438, 8.92, 1.89], [14.319, 7.503, 14.348], [10.732, 14.405, 4.874], [7.176, 7.993, 6.633], [6.429, 5.194, 9.343], [1.629, 12.566, 10.37], [3.08, 0.911, 11.824], [8.801, 7.683, 3.272], [12.367, 1.05, 10.437], [8.244, 7.374, 9.219], [2.364, 4.318, 9.119], [11.762, 8.659, 0.824], [5.888, 14.406, 13.053], [6.616, 11.546, 12.657], [2.904, 8.823, 12.827], [13.06, 8.948, 8.501], [4.209, 5.107, 12.454], [0.751, 13.171, 1.197], [6.632, 4.739, 3.497], [7.222, 12.246, 9.497], [3.191, 6.179, 1.634], [11.335, 11.721, 11.741], [5.038, 12.011, 5.638], [0.808, 2.01, 8.492], [11.637, 5.024, 13.768], [8.013, 5.95, 0.98], [0.344, 2.187, 11.734], [10.91, 5.501, 9.62], [2.031, 8.553, 6.234], [3.796, 7.275, 10.514], [6.25, 10.496, 0.955], [11.191, 3.416, 6.582], [6.634, 0.917, 2.308], [6.822, 1.08, 6.28], [6.99, 1.584, 10.529], [10.855, 12.775, 8.277], [14.351, 13.612, 7.173], [3.717, 6.074, 6.147], [12.392, 8.71, 4.498], [12.223, 1.52, 2.98], [2.088, 4.77, 4.027], [12.198, 14.431, 13.115]], "Te": [[8.283, 12.892, 6.839], [5.234, 14.308, 9.096], [2.896, 1.35, 6.645], [9.292, 14.303, 10.742], [12.386, 7.532, 10.898], [7.801, 1.846, 14.271], [10.097, 10.327, 9.521], [0.387, 4.987, 1.067], [11.453, 13.196, 1.939], [8.169, 3.142, 8.439], [9.507, 9.515, 6.011], [5.233, 10.232, 8.78], [13.473, 2.255, 14.322], [5.422, 7.936, 0.045], [10.05, 3.926, 1.38], [8.71, 2.088, 4.298], [2.693, 11.612, 4.182], [9.867, 7.353, 13.511], [2.51, 1.242, 0.212], [13.923, 10.884, 2.385], [0.282, 0.643, 3.865], [0.75, 4.954, 11.356], [8.496, 5.65, 5.711], [10.426, 3.597, 11.676], [5.057, 7.146, 3.869], [7.04, 5.08, 12.11], [0.643, 9.903, 11.062], [12.375, 11.867, 5.98], [1.955, 11.72, 7.665]]}}, "structure_relaxed_by_dft": {"cubic_cell_side_angstrom": 14.717, "positions_angstrom": {"As": [[13.512, 13.497, 9.816], [4.522, 14.47, 0.983], [14.293, 5.629, 6.922], [4.357, 3.144, 10.891], [0.822, 7.313, 8.259], [13.578, 10.937, 13.307], [14.561, 13.216, 13.414], [3.624, 2.5, 3.551], [13.177, 4.093, 8.529], [11.744, 7.028, 2.769]], "S": [[5.65, 14.48, 4.628], [12.807, 3.703, 4.533], [9.307, 9.974, 2.31], [9.789, 11.554, 13.972], [7.934, 13.347, 2.052], [11.686, 1.076, 7.042], [6.568, 10.726, 4.356]], "Sb": [[6.32, 8.846, 11.16], [3.703, 11.715, 12.556], [0.456, 7.395, 4.071], [4.837, 3.249, 5.855], [8.932, 11.42, 4.325], [0.326, 2.958, 5.517], [3.528, 11.956, 0.862], [11.997, 7.065, 6.577], [9.788, 13.799, 0.392], [4.914, 3.61, 1.46], [1.613, 8.868, 1.851], [14.608, 7.598, 14.539], [10.788, 14.604, 5.026], [7.304, 8.287, 6.947], [6.687, 5.263, 9.417], [1.324, 12.968, 10.674], [3.47, 0.782, 11.987], [9.265, 7.767, 3.424], [12.727, 1.204, 10.696], [8.368, 7.567, 9.525], [2.494, 4.299, 9.306], [12.062, 8.815, 0.807], [5.992, 14.698, 13.475], [6.532, 11.841, 12.875], [2.92, 8.986, 13.081], [13.351, 8.89, 8.442], [4.305, 5.165, 12.671], [0.851, 13.38, 1.188], [6.652, 4.909, 3.487], [7.35, 12.44, 9.775], [3.22, 6.01, 1.59], [11.372, 12.101, 12.124], [5.147, 12.268, 5.697], [0.961, 2.045, 8.444], [11.684, 5.31, 13.885], [8.148, 6.173, 1.251], [0.431, 2.197, 12.018], [11.112, 5.623, 9.552], [1.938, 8.674, 6.18], [3.846, 7.42, 10.794], [6.301, 10.792, 0.892], [11.368, 3.484, 6.534], [6.921, 0.935, 2.354], [6.862, 1.212, 6.334], [7.257, 1.644, 10.815], [10.869, 13.093, 8.509], [14.498, 13.889, 7.34], [3.858, 6.502, 6.023], [12.753, 8.854, 4.456], [12.378, 1.094, 2.928], [2.268, 4.793, 4.112], [12.392, 0.121, 13.349]], "Te": [[8.377, 13.116, 7.086], [5.438, 14.619, 9.442], [3.018, 1.145, 6.697], [9.423, 14.523, 10.942], [12.572, 7.65, 10.869], [8.001, 1.962, 14.583], [10.287, 10.602, 9.875], [0.441, 5.057, 0.98], [11.906, 13.02, 2.123], [8.45, 3.154, 8.7], [9.776, 9.562, 6.462], [5.258, 10.477, 9.09], [13.683, 2.493, 14.491], [5.329, 8.325, 14.667], [10.047, 4.072, 1.245], [8.76, 2.224, 4.363], [2.94, 11.762, 4.081], [10.094, 7.664, 13.754], [2.542, 1.213, 0.035], [14.455, 10.968, 2.289], [0.3, 0.623, 3.721], [0.646, 4.924, 11.339], [8.083, 5.694, 6.253], [10.528, 3.897, 11.741], [5.181, 7.4, 3.667], [7.125, 5.15, 12.297], [0.339, 10.279, 11.194], [12.468, 12.241, 6.097], [1.916, 12.131, 7.956]]}}, "run_times": ["melt and quench on a learned NEP in LAMMPS, and an anneal on PET-MAD-S 1.6, 6 runs (98 to 102 atoms): 1,077 to 1,927 s each on 4 vCPUs (AMD EPYC).", "r²SCAN+rVV10 relaxation in VASP, 6 runs (98 to 102 atoms): 1,052 to 2,311 s each on 16 vCPUs (AMD EPYC).", "a step, with no result, 4 runs: 101 to 16,257 s each on 16 vCPUs (AMD EPYC).", "r²SCAN+rVV10 elastic constants in VASP, 5 runs (98 to 102 atoms): 790 to 1,783 s each on 16 vCPUs (AMD EPYC, Intel Xeon).", "HSE06 levels in VASP, 4 runs (98 to 102 atoms): 158 to 556 s each on 16 vCPUs (AMD EPYC, Intel Xeon).", "r²SCAN optical spectrum in VASP, 4 runs (98 to 102 atoms): 786 to 1,518 s each on 16 vCPUs (AMD EPYC).", "r²SCAN+rVV10 elastic constants in VASP, with no result: 393 s on 16 vCPUs (AMD EPYC)."]}